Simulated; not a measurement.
{"formula": "TaPd2Pt4", "space_group": "C2/m", "property": "optical response and colour of a metal", "method": {"name": "r²SCAN", "program": "dft", "known_error": "In our tests on 21 metals, its reflectance near 633 nm missed the measured one by 4 percentage points in the median, but by 19 to 28 in copper, TiN and AuAl₂, and in an earlier test by 38 in VN."}, "notes": ["The spectrum is that of independent particles, without local fields or spin–orbit coupling. The free electrons' damping isn't calculated, but taken as 0.1 eV. The transitions between bands are smeared by 0.1 eV, and their lifetimes, which would smooth peaks and dips, are left out.", "A reflectance is a flat surface's at normal incidence, and the colour is that of its mirror reflection in daylight. They and ε are means over polarisations. The film is free-standing and has that mean ε, and the sunlight is AM1.5G. The sphere is far smaller than the wavelength, and a value for a range is a mean over photon energy.", "The lowest plasmon is taken as the first energy at which ε₁ rises through zero with an ε₂ under 2, or under 5 if that zero is sharp."], "values": {"unscreened_plasma_energy_of_free_electrons_eV": 3.56, "least_unscreened_plasma_energy_over_polarisations_eV": 2.82, "polarisation_of_plasmon_and_onset": "in the direction in which the crystal conducts best", "lowest_plasmon_eV": null, "interband_onset_eV": null, "reflectance_percent": {"450 nm": 61, "550 nm": 59, "633 nm": 62, "650 nm": 63}, "permittivity_at_633_nm": {"ε1": -3.8, "ε2": 27}, "interband_ε2": {"0.5 eV": 106, "0.75 eV": 80, "1 eV": 55, "1.25 eV": 47, "1.5 eV": 43, "2 eV": 26, "3 eV": 22, "5 eV": 7.5}, "plasmonic_quality_−ε1/ε2_at_633_nm": 0.14, "colour_CIELAB": {"L*": 81, "a*": 2, "b*": -2, "C*": 2}, "sunlight_absorbed_by_an_opaque_piece_percent": 35, "daylight_through_a_10_nm_film_percent": 16, "width_of_hyperbolic_range_eV": 0.0, "absorption_of_a_small_sphere_in_water_um2_per_um3": {"400 to 700 nm": 10, "700 to 1350 nm": 3.2}, "mean_interband_ε2_from_800_to_2500_nm": 63}, "structure": {"cell": {"a": 8.866, "b": 3.919, "c": 6.241, "beta": 98.31}, "sites": [["Ta", "2a", 0, 0, 0], ["Pd", "4i", 0.2854, 0, 0.8637], ["Pt", "4i", 0.1459, 0, 0.4204], ["Pt", "4i", 0.4332, 0, 0.2823]], "relaxed_in": "r²SCAN", "starting_structure": "a calculated one from the Alexandria database"}, "ground_state": {"method": "r²SCAN", "program": "dft", "energy_above_hull_meV_per_atom": 59, "magnetic_order": "none"}, "notes_on_the_results": {"notes": ["The free electrons' plasma energy is 3.56 eV (4.0 perpendicular to the bc plane, 3.8 along b and 2.8 along c). The plasmon is given for light polarised in the direction in which the crystal conducts best. That polarisation's ε₁ first rises through zero at 8.92 eV, but with an ε₂ of 3.2 that is too damped to count as a plasmon. With such a loss a zero counts only if its width is under a fifth of its energy, and this one's width is 7.60 eV. That polarisation has no plasmon up to 24 eV.", "For light polarised in the direction in which the crystal conducts best, the ε₂ of the transitions between bands is already over 1 at 0.3 eV, the lowest energy that is looked at, so no onset is given.", "At 633 nm, by axis, ε is −7.8 + 27i along b, −7.8 + 24i along a and 4.3 + 30i perpendicular to the ab plane. Depending on the polarisation, the reflectance runs from 58 to 64%, a contrast of 6 points.", "The absorption of a small sphere of it in water has no strong, clear peak between 0.5 and 5 eV, but rises to 69 μm² per μm³ by 5 eV. The sphere's plasmon needs ε₁ near −3.5 and a small ε₂.", "From 0.46 eV to 2.54 eV, ε₁ is negative for one polarisation and positive for another. But to count as hyperbolic it has to be larger in size than ε₂ in both, and no such range is 0.05 eV wide. Within that stretch it comes nearest at 1.18 eV, where ε is −11 + 49i along a and 9.7 + 43i perpendicular to the ab plane."]}, "run_times": {"this_property": ["r²SCAN single point with independent-particle optics (7 atoms, 576 k-points, 131 bands, k·p interpolation between the k-points): 4.2 min on 4 vCPUs (AMD EPYC)."]}}